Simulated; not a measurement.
{"formula": "TlAuI3", "space_group": "C2/m", "property": "orbital make-up of the electronic states", "method": {"name": "r²SCAN+rVV10, with Löwdin's projections of the states", "program": "our DFT code", "known_error": "In our tests on 61 crystals, our DFT code and VASP agreed within 0.05 eV on a centre and 1 point on a share nine times in ten, but another choice of orbitals often changes a share by 10 to 60% of itself, and typically moves a centre by 0.1 eV, or by 0.3 for an early metal's d and 0.7 for a metal's p."}, "notes": ["Our DFT code projects the states on free atoms' orbitals, made orthogonal by Löwdin's method, and our own script averages over energy, so counts and shares are approximate.", "A shell's centre is the mean energy of the middle 80% of its filled states, over all its element's atoms, and its marks are the means around their 10% and 90% points. Its count includes its share of the bonds, so a formally empty shell has one too.", "Energies are from the valence-band top, and states are counted down to −12 eV, or −17 for Tl 6s, Tl 6p and I 5p. A shell may have gaps between its marks, so its centre is a mean and needn't be a level. Weight in a distant band can pull a mark far out, and the centre too.", "The shares of the highest filled and the lowest empty state are means over any states that are degenerate with them. Those within 0.3 eV can differ, since a flatter band nearby can outweigh that state.", "The rest of the states lies in shells that aren't named, such as most elements' outer s, or in no orbital, as between the atoms. Most metals' empty p shells aren't projected on, so their neighbours' counts and shares take in part of that weight.", "These states are calculated without spin–orbit coupling, which would split Au 5d, I 5p and Tl 6p."], "caution": "The crystal's structure or ground state is in some doubt; see the notes after the results.", "structure": {"cell": {"a": 12.472, "b": 7.799, "c": 8.568, "beta": 115.45}, "sites": [["Tl", "4i", 0.2013, 0, 0.7054], ["Au", "2a", 0, 0, 0], ["Au", "2d", 0, 0.5, 0.5], ["I", "4i", 0.2306, 0, 0.1245], ["I", "8j", 0.0525, 0.2603, 0.3207]], "relaxed_in": "r²SCAN+rVV10", "starting_structure": "a calculated one from the Alexandria database"}, "values": {"filled_shells": {"Tl 6s": {"electrons_per_atom": 2.0, "centre_eV": -4.17, "lower_mark_eV": -5.2, "upper_mark_eV": -1.0}, "Tl 6p": {"electrons_per_atom": 0.9, "centre_eV": null, "lower_mark_eV": null, "upper_mark_eV": -0.9}, "Au 5d": {"electrons_per_atom": 9.5, "centre_eV": -3.39, "lower_mark_eV": -5.0, "upper_mark_eV": -1.4}, "I 5p": {"electrons_per_atom": 5.2, "centre_eV": -1.81, "lower_mark_eV": -4.6, "upper_mark_eV": -0.4}}, "shares_within_0.3_eV_of_the_valence_band_top_percent": {"I 5p": 74, "Au 5d": 14, "Tl 6s": 3, "Tl 6p": 1, "the rest": 8}, "shares_within_0.3_eV_of_the_conduction_band_bottom_percent": {"I 5p": 72, "Au 5d": 22, "Tl 6p": 1, "Tl 6s": 1, "the rest": 5}, "shares_of_the_highest_filled_state_percent": {"I 5p": 64, "Au 5d": 20, "Tl 6s": 1, "the rest": 14}, "shares_of_the_lowest_empty_state_percent": {"I 5p": 74, "Au 5d": 19, "Tl 6p": 1, "Tl 6s": 1, "the rest": 4}}, "ground_state": {"method": "r²SCAN+rVV10", "program": "our DFT code", "energy_above_hull_meV_per_atom": 13, "magnetic_order": "none"}, "notes_on_the_results": {"notes": ["Part of Tl 6p lies far down, among the s bands, which pull its lower mark down to −12.4 eV, and can pull its centre too, which comes out at −3.59 eV, so neither is given as a value.", "The remaining notes are on the crystal's structure and ground state.", "The crystal lies 13 meV per atom above another structure of this formula, one built by analogy with a form of KAuI₃, in space group P2_1/c.", "In our tests on compounds of Rh, Ir, Pd, Pt or Au with oxygen or a halogen, so narrow a gap in r²SCAN+rVV10 was typically 45 to 65% narrower than HSE06's, which may itself be too wide."]}, "run_times": {"this_property": ["Our DFT code, r²SCAN+rVV10 single point with density of states (10 atoms, 100 k-points, 567-point k-mesh for the density of states): 26 s on 16 vCPUs (AMD EPYC)."]}}